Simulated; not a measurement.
{"formula": "Sr2PtZn3Al4", "space_group": "P-4m2", "property": "electric field gradients and quadrupole couplings", "method": {"name": "r²SCAN", "program": "dft", "known_error": "In our tests on 74 crystals, 83 quadrupole couplings of various elements lay typically 10% from the measured ones, and within 25% four times in five, though small ones can be far off."}, "notes": ["Spin–orbit coupling is left out, which can move the gradients at and beside Pt. In our tests it moved some heavy elements' by next to nothing, and Bi's in Bi₂Se₃ by over half."], "caution": "Some of these results are doubtful; see the notes after them.", "values": {"sites": null}, "structure": {"cell": {"a": 4.327, "c": 10.893}, "sites": [["Sr", "2g", 0, 0.5, 0.2449], ["Pt", "1a", 0, 0, 0], ["Zn", "1b", 0.5, 0.5, 0], ["Zn", "2g", 0, 0.5, 0.638], ["Al", "1c", 0.5, 0.5, 0.5], ["Al", "1d", 0, 0, 0.5], ["Al", "2g", 0, 0.5, 0.8809]], "relaxed_in": "r²SCAN", "starting_structure": "a calculated one from the Alexandria database"}, "ground_state": {"method": "r²SCAN", "program": "dft", "energy_above_hull_meV_per_atom": 84, "magnetic_order": "none"}, "notes_on_the_results": {"notes": ["The gradients are for atoms at rest. Vzz is the tensor's principal value of largest size, in 10²¹ V/m², and η its asymmetry. A site's number counts its element's sites in the structure's order. None is given as a value, since a gradient at Pt didn't settle.", "The gradient at Pt didn't settle, since its Vzz of about −1.73 changes by 0.96 on a coarser mesh of k-points.", "Vzz at other sites: Sr −1.07, Zn1 −0.81, Zn2 +0.47, Al1 −1.36, Al2 −1.27, Al3 −1.14.", "At another element's site that isn't called unsure, a coarser mesh of k-points may change the gradient by up to a quarter, or by 0.04 × 10²¹ V/m² where it is small."]}, "run_times": {"this_property": ["r²SCAN single point with electric field gradients, 2 runs (10 atoms, 800 eV cutoff): 35 s (968 k-points) and 66 s (1,960 k-points) on 16 vCPUs (AMD EPYC)."]}}